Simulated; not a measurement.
{"formula": "LaMg2Co", "space_group": "Cmcm", "property": "electric field gradients and quadrupole couplings", "method": {"name": "r²SCAN", "program": "dft", "known_error": "In our tests on 74 crystals, none a known magnet or with a U, 83 quadrupole couplings lay typically 10% from the measured ones, but small ones can be far off, and in four salts with nearly degenerate d orbitals Fe's Mössbauer splittings were mostly 1.6 to 3 times too large."}, "notes": ["The gradients are for atoms at rest. Vzz is the tensor's principal value of largest size. A coupling is the size of eQVzz/h, for the isotope's tabulated quadrupole moment Q (Stone, IAEA, INDC(NDS)-0833, 2021).", "The remaining notes are on the crystal's structure and ground state.", "r²SCAN puts the magnetic metals Cr, Fe and Co too low in energy beside many of their compounds, so one that has been made can seem unstable, most of all where that element is among its competing phases.", "r²SCAN can give a metal moments that are too large, or that the real one lacks, and can choose the wrong order."], "caution": "Some of these results are doubtful; see the notes after them.", "values": {"sites": {"La": {"Vzz_1e21_V_per_m2": 1.95, "asymmetry": 0.87, "isotope": "139La", "quadrupole_coupling_size_MHz": 9.72, "highest_NQR_line_MHz": 1.91}, "Mg": {"Vzz_1e21_V_per_m2": -1.0, "asymmetry": 0.54, "isotope": "25Mg", "quadrupole_coupling_size_MHz": 4.8, "highest_NQR_line_MHz": 1.37}, "Co": {"Vzz_1e21_V_per_m2": -5.22, "asymmetry": 0.01, "Vzz_axis": "along c", "isotope": "59Co", "quadrupole_coupling_size_MHz": 53.0, "highest_NQR_line_MHz": 11.4}}}, "structure": {"cell": {"a": 4.042, "b": 10.354, "c": 8.775}, "sites": [["La", "4c", 0, 0.0612, 0.25], ["Mg", "8f", 0, 0.3455, 0.053], ["Co", "4c", 0, 0.7748, 0.25]], "relaxed_in": "r²SCAN", "starting_structure": "a calculated one from the Alexandria database"}, "ground_state": {"method": "r²SCAN", "program": "dft", "energy_above_hull_meV_per_atom": 107, "magnetic_order": "antiferromagnetic"}, "notes_on_the_results": {"notes": ["By Löwdin's projections, Co's d orbitals hold 7.93 electrons, and dxy + dx²−y² − (dxz + dyz)/2 − dz² is −0.06, with z along the axis of Vzz. These counts move charge from anions to cations, so they compare only between sites with like neighbours, and to about 0.03 electron. A positive imbalance makes Vzz more positive, but uneven p orbitals, which aren't counted, often outweigh it.", "At La and Mg, a coarser mesh of k-points may change the gradient by up to a quarter, or by 0.04 × 10²¹ V/m² where it is small.", "The gradients are those of the magnetic state, whose order, uneven filling of the orbitals or slight distortion can give a site a gradient or an asymmetry that the structure's symmetry forbids. Where it makes a site's atoms differ, the largest is given. Vzz runs from −1.00 to −0.91 at Mg. An NQR line leaves out the hyperfine field of that order, which would split it.", "Where the asymmetry is near 1, Vzz's sign and axis say little.", "The remaining notes are on the crystal's structure and ground state.", "In its magnetic order, a distortion shifts atoms by up to 0.01 Å, which is averaged out in the structure that is given."]}, "run_times": {"this_property": ["r²SCAN single point with electric field gradients, 2 runs (16 atoms, spin-polarised): 56 s (288 k-points) and 96 s (576 k-points) on 16 vCPUs (AMD EPYC).", "r²SCAN single point (16 atoms, 288 k-points, spin-polarised): 78 s on 16 vCPUs (AMD EPYC).", "Together these used 61 vCPU-minutes."]}}